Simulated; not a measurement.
{"formula": "Ba4AlSi3", "space_group": "Pmm2", "property": "electric field gradients and quadrupole couplings", "method": {"name": "r²SCAN", "program": "dft", "known_error": "In our tests on 74 crystals, none a known magnet or with a U, 83 quadrupole couplings lay typically 10% from the measured ones, but small ones can be far off, and in four salts with nearly degenerate d orbitals Fe's Mössbauer splittings were mostly 1.6 to 3 times too large."}, "notes": ["The gradients are for atoms at rest. Vzz is the tensor's principal value of largest size. A coupling is the size of eQVzz/h, for the isotope's tabulated quadrupole moment Q (Stone, IAEA, INDC(NDS)-0833, 2021). A site's number counts its element's sites in the structure's order.", "The gradients are those of the magnetic state, whose order, uneven filling of the orbitals or slight distortion can give a site a gradient or an asymmetry that the structure's symmetry forbids. Where it makes a site's atoms differ, the largest is given. An NQR line leaves out the hyperfine field of that order, which would split it."], "caution": "Some of these results are doubtful; see the notes after them.", "values": {"sites": {"Ba1": {"Vzz_1e21_V_per_m2": 2.33, "asymmetry": 0.67, "isotope": "137Ba", "quadrupole_coupling_size_MHz": 13.3, "highest_NQR_line_MHz": 7.15}, "Ba2": {"Vzz_1e21_V_per_m2": -4.66, "asymmetry": 0.22, "isotope": "137Ba", "quadrupole_coupling_size_MHz": 26.6, "highest_NQR_line_MHz": 13.4}, "Ba3": {"Vzz_1e21_V_per_m2": 1.7, "asymmetry": 0.45, "isotope": "137Ba", "quadrupole_coupling_size_MHz": 9.68, "highest_NQR_line_MHz": 5.0}, "Ba4": {"Vzz_1e21_V_per_m2": 3.82, "asymmetry": 0.71, "isotope": "137Ba", "quadrupole_coupling_size_MHz": 21.8, "highest_NQR_line_MHz": 11.8}, "Al": {"Vzz_1e21_V_per_m2": 1.76, "asymmetry": 0.26, "Vzz_axis": "along b", "isotope": "27Al", "quadrupole_coupling_size_MHz": 6.22, "highest_NQR_line_MHz": 1.84}, "Si1": {"Vzz_1e21_V_per_m2": 3.53, "asymmetry": 0.91}, "Si2": {"Vzz_1e21_V_per_m2": -0.41, "asymmetry": 0.78}, "Si3": {"Vzz_1e21_V_per_m2": -3.6, "asymmetry": 0.94}}}, "structure": {"cell": {"a": 4.244, "b": 5.069, "c": 12.359}, "sites": [["Ba", "1a", 0, 0, 0], ["Ba", "1b", 0, 0.5, 0.4823], ["Ba", "1c", 0.5, 0, 0.2677], ["Ba", "1d", 0.5, 0.5, 0.7732], ["Al", "1a", 0, 0, 0.6812], ["Si", "1b", 0, 0.5, 0.1891], ["Si", "1c", 0.5, 0, 0.5655], ["Si", "1d", 0.5, 0.5, 0.0777]], "relaxed_in": "r²SCAN", "starting_structure": "a calculated one from the Alexandria database"}, "ground_state": {"method": "r²SCAN", "program": "dft", "energy_above_hull_meV_per_atom": 26, "magnetic_order": "ferromagnetic", "kind_of_order_is_decided_in_this_method": false}, "notes_on_the_results": {"notes": ["By Löwdin's projections, Al's p orbital along the axis of Vzz holds 0.69 electrons, and the two across it 0.75 each on average. These counts move charge from anions to cations, so they compare only between sites with like neighbours, and to about 0.03 electron. In our tests an imbalance of under 0.2 electron followed the gradient poorly.", "At Ba1, Ba2, Ba3, Ba4, Si1, Si2 and Si3, a coarser mesh of k-points may change the gradient by up to a quarter, or by 0.04 × 10²¹ V/m² where it is small.", "Where the asymmetry is near 1, Vzz's sign and axis say little.", "The remaining notes are on the crystal's structure and ground state.", "The magnetic order is undecided, since no order with opposed spins was tried. DFT often gives a metal weak moments that the real one lacks, so this one's may not be real."]}, "run_times": {"this_property": ["r²SCAN single point with electric field gradients, 2 runs (8 atoms, spin-polarised): 50 s (720 k-points) and 1.7 min (1,540 k-points) on 16 vCPUs (AMD EPYC).", "r²SCAN single point (8 atoms, 336 k-points, spin-polarised): 46 s on 16 vCPUs (AMD EPYC).", "Together these used 53 vCPU-minutes."]}}